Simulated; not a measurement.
{"material": "amorphous Mg₀.₆Hf₀.₄O₁.₄ on 4H-SiC", "family": "amorphous insulators on GaN and silicon carbide", "design": {"channel": "4H-SiC", "host": "Mg", "guest": "Hf", "share": 0.4, "nitrogen": 0}, "what": "one periodic stack of amorphous Mg₀.₆Hf₀.₄O₁.₄ and 4H-SiC(0001), with two interfaces", "formula": "Hf18Mg27C120H24O75Si120", "method": "Quenched from the melt with the learned potential PET-MAD, and partly relaxed in r²SCAN with the channel's inner planes held. The barriers use this stack's line-up, HSE06 edges for the channel, and dielectric-dependent PBE0 edges for the vibrating glass. The channel is two mirrored halves, whose backs are capped with hydrogen and face each other across a gap.", "check_against_measurements": {"summary": "Barriers for holes were compared with 18 photoemission values from three groups, mostly of simple oxides on GaN. A change of insulator within one group's values was 0.63 eV off, against 1.03 eV for predicting no change, but among the metal oxides alone it was hardly better than predicting no change. Barriers for electrons failed the same check (1.6 eV off, no better than no change), and oxynitrides, the interface's own dipole and the other properties are unchecked.", "properties": {"barrier for holes": {"bar": "missed, with an error in a change of 0.63 eV, where 0.5 was allowed and predicting no change gives 1.03", "least_change_taken_as_resolved": "0.65 eV"}}, "failed": {"barrier for electrons": "an error in a change of 1.63 eV, against a bar of 0.50 and 1.60 for predicting no change"}}, "caveats": ["The hybrid's gaps of these glasses can miss those of real films by about 2 eV either way. Silica's is 9.9 eV against a measured 8.9 (Afanas'ev and Stesmans, 2000), and MgO's barriers on GaN are 2.3 eV for holes and 0.1 for electrons, against a measured 1.2 and 2.8 (Supardan and colleagues, 2019)."], "why_null": "On GaN, this method put the conduction edge about 3 eV too low for MgO, and 1.5 eV too high for an oxide of Al and Ti, so it gives no barrier for electrons for insulators like those.", "caution": "Some of these results are doubtful; see the notes after them.", "quench_ps": 13.8, "barriers_ev": {"electrons": null, "holes": 2.582}, "r2scan_gap_at_one_k_point_ev": 2.413, "largest_force_left_ev_angstrom": 0.127, "structure_from_learned_potential": {"lattice_angstrom": [[9.228, 5.328, 0.0], [-9.228, 5.328, 0.0], [0.0, 0.0, 46.086]], "sites_fractional": [["Si", 0.0012, 0.5021, 0.5952], ["Si", 0.1666, 0.8341, 0.595], ["Si", 0.0002, 0.0018, 0.5952], ["Si", 0.1676, 0.3348, 0.5952], ["Si", 0.3325, 0.6677, 0.5941], ["Si", 0.3319, 0.1677, 0.5953], ["Si", 0.5022, 0.5037, 0.5943], ["Si", 0.6681, 0.8351, 0.5943], ["Si", 0.5005, 0.0012, 0.5937], ["Si", 0.6678, 0.3349, 0.5939], ["Si", 0.8337, 0.6676, 0.5955], ["Si", 0.8346, 0.1677, 0.595], ["C", 0.1668, 0.6679, 0.5811], ["C", 0.3325, 0.0009, 0.5812], ["C", 0.1658, 0.1679, 0.5816], ["C", 0.3333, 0.5011, 0.5812], ["C", 0.5003, 0.8331, 0.581], ["C", 0.4994, 0.3348, 0.5812], ["C", 0.6688, 0.6691, 0.5811], ["C", 0.8341, 0.0011, 0.5811], ["C", 0.6683, 0.1675, 0.5807], ["C", 0.8355, 0.5025, 0.5812], ["C", 0.0003, 0.835, 0.5817], ["C", 0.0011, 0.3353, 0.5817], ["Si", 0.1665, 0.6668, 0.54], ["Si", 0.3329, 0.0002, 0.5401], ["Si", 0.1664, 0.1668, 0.5403], ["Si", 0.333, 0.4999, 0.54], ["Si", 0.5, 0.8331, 0.5399], ["Si", 0.4996, 0.3334, 0.5402], ["Si", 0.6672, 0.6671, 0.54], ["Si", 0.8335, 0.0002, 0.54], ["Si", 0.6671, 0.1668, 0.5399], ["Si", 0.8339, 0.5006, 0.5402], ["Si", 1.0, 0.8337, 0.5403], ["Si", 0.0001, 0.3337, 0.5403], ["C", 0.1667, 0.5, 0.5265], ["C", 0.3333, 0.8333, 0.5265], ["C", 0.1667, 1.0, 0.5265], ["C", 0.3333, 0.3333, 0.5265], ["C", 0.5, 0.6667, 0.5265], ["C", 0.5, 0.1667, 0.5265], ["C", 0.6667, 0.5, 0.5265], ["C", 0.8333, 0.8333, 0.5265], ["C", 0.6667, 1.0, 0.5265], ["C", 0.8333, 0.3333, 0.5265], ["C", 0.0, 0.6667, 0.5265], ["C", 0.0, 0.1667, 0.5265], ["Si", 0.1667, 0.5, 0.4854], ["Si", 0.3333, 0.8333, 0.4854], ["Si", 0.1667, 1.0, 0.4854], ["Si", 0.3333, 0.3333, 0.4854], ["Si", 0.5, 0.6667, 0.4854], ["Si", 0.5, 0.1667, 0.4854], ["Si", 0.6667, 0.5, 0.4854], ["Si", 0.8333, 0.8333, 0.4854], ["Si", 0.6667, 1.0, 0.4854], ["Si", 0.8333, 0.3333, 0.4854], ["Si", 0.0, 0.6667, 0.4854], ["Si", 0.0, 0.1667, 0.4854], ["C", 0.1667, 0.6667, 0.4717], ["C", 0.3333, 0.0, 0.4717], ["C", 0.1667, 0.1667, 0.4717], ["C", 0.3333, 0.5, 0.4717], ["C", 0.5, 0.8333, 0.4717], ["C", 0.5, 0.3333, 0.4717], ["C", 0.6667, 0.6667, 0.4717], ["C", 0.8333, 0.0, 0.4717], ["C", 0.6667, 0.1667, 0.4717], ["C", 0.8333, 0.5, 0.4717], ["C", 0.0, 0.8333, 0.4717], ["C", 0.0, 0.3333, 0.4717], ["Si", 0.1667, 0.6667, 0.4307], ["Si", 0.3333, 0.0, 0.4307], ["Si", 0.1667, 0.1667, 0.4307], ["Si", 0.3333, 0.5, 0.4307], ["Si", 0.5, 0.8333, 0.4307], ["Si", 0.5, 0.3333, 0.4307], ["Si", 0.6667, 0.6667, 0.4307], ["Si", 0.8333, 0.0, 0.4307], ["Si", 0.6667, 0.1667, 0.4307], ["Si", 0.8333, 0.5, 0.4307], ["Si", 0.0, 0.8333, 0.4307], ["Si", 0.0, 0.3333, 0.4307], ["C", 1.0, 0.5, 0.4172], ["C", 0.1667, 0.8333, 0.4172], ["C", 0.0, 0.0, 0.4172], ["C", 0.1667, 0.3333, 0.4172], ["C", 0.3333, 0.6667, 0.4172], ["C", 0.3333, 0.1667, 0.4172], ["C", 0.5, 0.5, 0.4172], ["C", 0.6667, 0.8333, 0.4172], ["C", 0.5, 1.0, 0.4172], ["C", 0.6667, 0.3333, 0.4172], ["C", 0.8333, 0.6667, 0.4172], ["C", 0.8333, 0.1667, 0.4172], ["Si", 1.0, 0.5, 0.3761], ["Si", 0.1667, 0.8333, 0.3761], ["Si", 0.0, 0.0, 0.3761], ["Si", 0.1667, 0.3333, 0.3761], ["Si", 0.3333, 0.6667, 0.3761], ["Si", 0.3333, 0.1667, 0.3761], ["Si", 0.5, 0.5, 0.3761], ["Si", 0.6667, 0.8333, 0.3761], ["Si", 0.5, 1.0, 0.3761], ["Si", 0.6667, 0.3333, 0.3761], ["Si", 0.8333, 0.6667, 0.3761], ["Si", 0.8333, 0.1667, 0.3761], ["C", 0.1667, 0.6667, 0.3624], ["C", 0.3333, 0.0, 0.3624], ["C", 0.1667, 0.1667, 0.3624], ["C", 0.3333, 0.5, 0.3624], ["C", 0.5, 0.8333, 0.3624], ["C", 0.5, 0.3333, 0.3624], ["C", 0.6667, 0.6667, 0.3624], ["C", 0.8333, 0.0, 0.3624], ["C", 0.6667, 0.1667, 0.3624], ["C", 0.8333, 0.5, 0.3624], ["C", 0.0, 0.8333, 0.3624], ["C", 0.0, 0.3333, 0.3624], ["H", 0.1667, 0.6667, 0.3392], ["H", 0.3333, 0.0, 0.3392], ["H", 0.1667, 0.1667, 0.3392], ["H", 0.3333, 0.5, 0.3392], ["H", 0.5, 0.8333, 0.3392], ["H", 0.5, 0.3333, 0.3392], ["H", 0.6667, 0.6667, 0.3392], ["H", 0.8333, 0.0, 0.3392], ["H", 0.6667, 0.1667, 0.3392], ["H", 0.8333, 0.5, 0.3392], ["H", 0.0, 0.8333, 0.3392], ["H", 0.0, 0.3333, 0.3392], ["Si", 0.9989, 0.5036, 0.9981], ["Si", 0.1671, 0.8355, 0.9973], ["Si", 0.9981, 0.0025, 0.9992], ["Si", 0.1696, 0.3387, 0.0019], ["Si", 0.3327, 0.6663, 0.0006], ["Si", 0.3321, 0.1668, 0.9996], ["Si", 0.5003, 0.5038, 0.9993], ["Si", 0.6655, 0.8331, 0.0008], ["Si", 0.5001, 0.0015, 0.0006], ["Si", 0.6671, 0.3332, 0.0014], ["Si", 0.8302, 0.6649, 0.999], ["Si", 0.8335, 0.1715, 0.9989], ["C", 0.1652, 0.668, 0.0126], ["C", 0.332, 0.0013, 0.0131], ["C", 0.1669, 0.1677, 0.0133], ["C", 0.3363, 0.5033, 0.0148], ["C", 0.4985, 0.8341, 0.0135], ["C", 0.4991, 0.3346, 0.0126], ["C", 0.6664, 0.6664, 0.0138], ["C", 0.8328, 0.0029, 0.0135], ["C", 0.6664, 0.1679, 0.0141], ["C", 0.8332, 0.5005, 0.0132], ["C", 0.9986, 0.8338, 0.0117], ["C", 0.0005, 0.3382, 0.0128], ["Si", 0.166, 0.6667, 0.054], ["Si", 0.3326, 1.0, 0.0543], ["Si", 0.1666, 0.1663, 0.0546], ["Si", 0.3343, 0.5009, 0.0551], ["Si", 0.4996, 0.8335, 0.0546], ["Si", 0.4996, 0.3335, 0.0544], ["Si", 0.6668, 0.6665, 0.0546], ["Si", 0.8334, 0.0007, 0.0544], ["Si", 0.6668, 0.1668, 0.0548], ["Si", 0.8338, 0.5003, 0.0545], ["Si", 0.9997, 0.8333, 0.0537], ["Si", 0.9998, 0.3346, 0.0542], ["C", 0.1667, 0.5, 0.0682], ["C", 0.3333, 0.8333, 0.0682], ["C", 0.1667, 1.0, 0.0682], ["C", 0.3333, 0.3333, 0.0682], ["C", 0.5, 0.6667, 0.0682], ["C", 0.5, 0.1667, 0.0682], ["C", 0.6667, 0.5, 0.0682], ["C", 0.8333, 0.8333, 0.0682], ["C", 0.6667, 1.0, 0.0682], ["C", 0.8333, 0.3333, 0.0682], ["C", 0.0, 0.6667, 0.0682], ["C", 0.0, 0.1667, 0.0682], ["Si", 0.1667, 0.5, 0.1093], ["Si", 0.3333, 0.8333, 0.1093], ["Si", 0.1667, 1.0, 0.1093], ["Si", 0.3333, 0.3333, 0.1093], ["Si", 0.5, 0.6667, 0.1093], ["Si", 0.5, 0.1667, 0.1093], ["Si", 0.6667, 0.5, 0.1093], ["Si", 0.8333, 0.8333, 0.1093], ["Si", 0.6667, 1.0, 0.1093], ["Si", 0.8333, 0.3333, 0.1093], ["Si", 0.0, 0.6667, 0.1093], ["Si", 0.0, 0.1667, 0.1093], ["C", 0.1667, 0.6667, 0.123], ["C", 0.3333, 0.0, 0.123], ["C", 0.1667, 0.1667, 0.123], ["C", 0.3333, 0.5, 0.123], ["C", 0.5, 0.8333, 0.123], ["C", 0.5, 0.3333, 0.123], ["C", 0.6667, 0.6667, 0.123], ["C", 0.8333, 0.0, 0.123], ["C", 0.6667, 0.1667, 0.123], ["C", 0.8333, 0.5, 0.123], ["C", 0.0, 0.8333, 0.123], ["C", 0.0, 0.3333, 0.123], ["Si", 0.1667, 0.6667, 0.1639], ["Si", 0.3333, 0.0, 0.1639], ["Si", 0.1667, 0.1667, 0.1639], ["Si", 0.3333, 0.5, 0.1639], ["Si", 0.5, 0.8333, 0.1639], ["Si", 0.5, 0.3333, 0.1639], ["Si", 0.6667, 0.6667, 0.1639], ["Si", 0.8333, 0.0, 0.1639], ["Si", 0.6667, 0.1667, 0.1639], ["Si", 0.8333, 0.5, 0.1639], ["Si", 0.0, 0.8333, 0.1639], ["Si", 0.0, 0.3333, 0.1639], ["C", 1.0, 0.5, 0.1774], ["C", 0.1667, 0.8333, 0.1774], ["C", 0.0, 0.0, 0.1774], ["C", 0.1667, 0.3333, 0.1774], ["C", 0.3333, 0.6667, 0.1774], ["C", 0.3333, 0.1667, 0.1774], ["C", 0.5, 0.5, 0.1774], ["C", 0.6667, 0.8333, 0.1774], ["C", 0.5, 1.0, 0.1774], ["C", 0.6667, 0.3333, 0.1774], ["C", 0.8333, 0.6667, 0.1774], ["C", 0.8333, 0.1667, 0.1774], ["Si", 1.0, 0.5, 0.2185], ["Si", 0.1667, 0.8333, 0.2185], ["Si", 0.0, 0.0, 0.2185], ["Si", 0.1667, 0.3333, 0.2185], ["Si", 0.3333, 0.6667, 0.2185], ["Si", 0.3333, 0.1667, 0.2185], ["Si", 0.5, 0.5, 0.2185], ["Si", 0.6667, 0.8333, 0.2185], ["Si", 0.5, 1.0, 0.2185], ["Si", 0.6667, 0.3333, 0.2185], ["Si", 0.8333, 0.6667, 0.2185], ["Si", 0.8333, 0.1667, 0.2185], ["C", 0.1667, 0.6667, 0.2322], ["C", 0.3333, 0.0, 0.2322], ["C", 0.1667, 0.1667, 0.2322], ["C", 0.3333, 0.5, 0.2322], ["C", 0.5, 0.8333, 0.2322], ["C", 0.5, 0.3333, 0.2322], ["C", 0.6667, 0.6667, 0.2322], ["C", 0.8333, 0.0, 0.2322], ["C", 0.6667, 0.1667, 0.2322], ["C", 0.8333, 0.5, 0.2322], ["C", 0.0, 0.8333, 0.2322], ["C", 0.0, 0.3333, 0.2322], ["H", 0.1667, 0.6667, 0.2554], ["H", 0.3333, 0.0, 0.2554], ["H", 0.1667, 0.1667, 0.2554], ["H", 0.3333, 0.5, 0.2554], ["H", 0.5, 0.8333, 0.2554], ["H", 0.5, 0.3333, 0.2554], ["H", 0.6667, 0.6667, 0.2554], ["H", 0.8333, 0.0, 0.2554], ["H", 0.6667, 0.1667, 0.2554], ["H", 0.8333, 0.5, 0.2554], ["H", 0.0, 0.8333, 0.2554], ["H", 0.0, 0.3333, 0.2554], ["O", 0.7854, 0.8976, 0.9138], ["Mg", 0.4975, 0.8458, 0.6512], ["Mg", 0.336, 0.309, 0.7631], ["Mg", 0.0698, 0.3859, 0.897], ["Mg", 0.673, 0.6641, 0.659], ["O", 0.5, 0.0002, 0.6289], ["O", 0.6821, 0.3552, 0.7293], ["O", 0.0532, 0.3232, 0.8022], ["Mg", 0.6226, 0.305, 0.817], ["O", 0.4778, 0.2491, 0.7861], ["O", 0.1751, 0.3401, 0.6313], ["Hf", 0.5143, 0.3503, 0.7051], ["O", 0.2043, 0.3189, 0.9141], ["O", 0.233, 0.5892, 0.9096], ["Mg", 0.9623, 0.8455, 0.7158], ["Hf", 0.2453, 0.4686, 0.8258], ["Hf", 0.6106, 0.5226, 0.8823], ["O", 0.4933, 0.6831, 0.6793], ["O", 0.8305, 0.1755, 0.964], ["Mg", 0.3021, 0.0045, 0.7028], ["O", 0.0983, 0.3393, 0.8568], ["O", 0.6684, 0.83, 0.9658], ["O", 0.7942, 0.4219, 0.7898], ["O", 0.6001, 0.1404, 0.8393], ["O", 0.0228, 0.7756, 0.8192], ["Hf", 0.8255, 0.0005, 0.6599], ["O", 0.6572, 0.9851, 0.6833], ["O", 0.3252, 0.651, 0.9648], ["O", 0.7262, 0.7202, 0.8573], ["O", 0.1259, 0.9816, 0.6863], ["O", 0.8347, 0.8374, 0.6793], ["Mg", 0.1992, 0.7563, 0.8146], ["O", 0.8388, 0.3482, 0.6821], ["Hf", 0.505, 0.8386, 0.713], ["O", 0.04, 0.4935, 0.733], ["O", 0.8055, 0.1378, 0.8695], ["O", 0.5097, 0.6048, 0.9082], ["O", 0.3612, 0.6662, 0.7392], ["Mg", 0.1635, 0.179, 0.9454], ["Mg", 0.6933, 0.1929, 0.7082], ["Hf", 0.3335, 0.5007, 0.9367], ["O", 0.5045, 0.0162, 0.9651], ["Mg", 0.807, 0.4793, 0.6553], ["Hf", 0.9363, 0.1776, 0.8333], ["Hf", 0.8113, 0.4833, 0.9346], ["O", 0.1877, 0.321, 0.7403], ["O", 0.6024, 0.3523, 0.9113], ["O", 0.4947, 0.1655, 0.6876], ["O", 0.8714, 0.384, 0.903], ["Mg", 0.9832, 0.3347, 0.6582], ["O", 0.8119, 0.6419, 0.9634], ["O", 0.5349, 0.0872, 0.9038], ["Mg", 0.2082, 0.4905, 0.7205], ["Mg", 0.3853, 0.6615, 0.8768], ["O", 0.6695, 0.8419, 0.6306], ["O", 0.1884, 0.3485, 0.9669], ["O", 0.5514, 0.7721, 0.8], ["Hf", 0.1626, 0.6791, 0.6611], ["O", 0.3299, 0.1647, 0.6306], ["O", 0.0836, 0.6141, 0.7858], ["O", 0.6569, 0.4015, 0.855], ["O", 0.1766, 0.5053, 0.678], ["Hf", 0.7479, 0.9207, 0.8751], ["Mg", 0.5042, 0.1674, 0.6468], ["Hf", 0.3459, 0.4965, 0.6581], ["Mg", 0.1448, 0.6906, 0.7467], ["O", 0.5457, 0.8523, 0.8611], ["O", 0.155, 0.8196, 0.6309], ["O", 0.3591, 0.1744, 0.7351], ["O", 0.548, 0.0226, 0.7367], ["O", 0.4987, 0.5126, 0.9634], ["O", 0.3345, 0.3385, 0.682], ["Mg", 0.5891, 0.6368, 0.8229], ["Mg", 0.9614, 0.3863, 0.7701], ["O", 0.3296, 0.6701, 0.6305], ["O", 0.6635, 0.5014, 0.6804], ["O", 0.8473, 0.1646, 0.6305], ["O", 0.6664, 0.3289, 0.9642], ["O", 0.5048, 0.5231, 0.6298], ["Mg", 0.9301, 0.8196, 0.8474], ["Mg", 0.819, 0.0067, 0.9489], ["O", 0.7617, 0.056, 0.8053], ["O", 0.8312, 0.666, 0.6312], ["O", 0.3394, 0.829, 0.6841], ["O", 0.6443, 0.8207, 0.7404], ["Hf", 0.6797, 0.2419, 0.8791], ["O", 0.1756, 0.8342, 0.9623], ["Mg", 0.8818, 0.5011, 0.7127], ["O", 0.9902, 0.5166, 0.9613], ["Hf", 0.5134, 0.6418, 0.7636], ["O", 0.5072, 0.4738, 0.7414], ["O", 0.9992, 0.0189, 0.9636], ["O", 0.8584, 0.1881, 0.7435], ["Hf", 0.4123, 0.0556, 0.7614], ["O", 0.6668, 0.3325, 0.6288], ["Hf", 0.5019, 0.1621, 0.9406], ["Mg", 0.1823, 0.6786, 0.9438], ["O", 0.9358, 0.0012, 0.8492], ["O", 0.69, 0.6121, 0.7886], ["O", 0.9471, 0.9828, 0.7437], ["Hf", 0.0108, 0.1658, 0.7245], ["O", 0.9336, 0.6833, 0.7439], ["O", 0.3676, 0.4757, 0.7915], ["O", 0.2488, 0.8943, 0.7411], ["O", 0.7875, 0.6215, 0.9076], ["Hf", 0.904, 0.6404, 0.786], ["Mg", 0.9968, 0.8341, 0.6557], ["Mg", 0.1797, 0.153, 0.6598], ["O", 0.9939, 0.6654, 0.6811], ["Hf", 0.5532, 0.944, 0.8215], ["O", 0.9979, 0.0013, 0.6314], ["Mg", 0.6347, 0.4187, 0.7644], ["Mg", 0.6893, 0.7014, 0.9389], ["O", 0.2685, 0.6532, 0.8391], ["Mg", 0.776, 0.9936, 0.7635], ["O", 0.997, 0.1698, 0.6802], ["O", 0.3836, 0.9294, 0.7996], ["O", 0.3346, 0.1677, 0.962], ["O", 0.433, 0.5189, 0.8516], ["O", 0.0054, 0.5057, 0.6314]]}, "structure_after_r2scan": {"lattice_angstrom": [[9.228, 5.328, 0.0], [-9.228, 5.328, 0.0], [0.0, 0.0, 46.086]], "sites_fractional": [["Si", 0.9999, 0.5019, 0.5956], ["Si", 0.1653, 0.8339, 0.5957], ["Si", 0.9995, 0.0008, 0.5952], ["Si", 0.1674, 0.3342, 0.5949], ["Si", 0.3318, 0.6678, 0.594], ["Si", 0.331, 0.1678, 0.595], ["Si", 0.5022, 0.5034, 0.5941], ["Si", 0.6674, 0.8355, 0.5941], ["Si", 0.4998, 0.0014, 0.5936], ["Si", 0.6674, 0.3348, 0.594], ["Si", 0.8334, 0.667, 0.5961], ["Si", 0.8343, 0.1681, 0.5948], ["C", 0.1658, 0.668, 0.5815], ["C", 0.3314, 0.0005, 0.5814], ["C", 0.1651, 0.1673, 0.5814], ["C", 0.3333, 0.5013, 0.5812], ["C", 0.4995, 0.8333, 0.5809], ["C", 0.4991, 0.3347, 0.5812], ["C", 0.6689, 0.6691, 0.5813], ["C", 0.8339, 0.0012, 0.5811], ["C", 0.6679, 0.1677, 0.5807], ["C", 0.8347, 0.5023, 0.5815], ["C", 0.9996, 0.8341, 0.582], ["C", 0.0012, 0.3359, 0.5818], ["Si", 0.1662, 0.6668, 0.5402], ["Si", 0.3325, 0.9999, 0.5402], ["Si", 0.1662, 0.1666, 0.5402], ["Si", 0.3331, 0.5, 0.54], ["Si", 0.4999, 0.8331, 0.5399], ["Si", 0.4996, 0.3334, 0.5401], ["Si", 0.6675, 0.6671, 0.5401], ["Si", 0.8335, 0.0001, 0.5401], ["Si", 0.6671, 0.1668, 0.54], ["Si", 0.8338, 0.5006, 0.5403], ["Si", 0.9998, 0.8333, 0.5405], ["Si", 0.0001, 0.3339, 0.5404], ["C", 0.1667, 0.5, 0.5265], ["C", 0.3333, 0.8333, 0.5265], ["C", 0.1667, 1.0, 0.5265], ["C", 0.3333, 0.3333, 0.5265], ["C", 0.5, 0.6667, 0.5265], ["C", 0.5, 0.1667, 0.5265], ["C", 0.6667, 0.5, 0.5265], ["C", 0.8333, 0.8333, 0.5265], ["C", 0.6667, 1.0, 0.5265], ["C", 0.8333, 0.3333, 0.5265], ["C", 0.0, 0.6667, 0.5265], ["C", 0.0, 0.1667, 0.5265], ["Si", 0.1667, 0.5, 0.4854], ["Si", 0.3333, 0.8333, 0.4854], ["Si", 0.1667, 1.0, 0.4854], ["Si", 0.3333, 0.3333, 0.4854], ["Si", 0.5, 0.6667, 0.4854], ["Si", 0.5, 0.1667, 0.4854], ["Si", 0.6667, 0.5, 0.4854], ["Si", 0.8333, 0.8333, 0.4854], ["Si", 0.6667, 1.0, 0.4854], ["Si", 0.8333, 0.3333, 0.4854], ["Si", 0.0, 0.6667, 0.4854], ["Si", 0.0, 0.1667, 0.4854], ["C", 0.1667, 0.6667, 0.4717], ["C", 0.3333, 0.0, 0.4717], ["C", 0.1667, 0.1667, 0.4717], ["C", 0.3333, 0.5, 0.4717], ["C", 0.5, 0.8333, 0.4717], ["C", 0.5, 0.3333, 0.4717], ["C", 0.6667, 0.6667, 0.4717], ["C", 0.8333, 0.0, 0.4717], ["C", 0.6667, 0.1667, 0.4717], ["C", 0.8333, 0.5, 0.4717], ["C", 0.0, 0.8333, 0.4717], ["C", 0.0, 0.3333, 0.4717], ["Si", 0.1667, 0.6667, 0.4307], ["Si", 0.3333, 0.0, 0.4307], ["Si", 0.1667, 0.1667, 0.4307], ["Si", 0.3333, 0.5, 0.4307], ["Si", 0.5, 0.8333, 0.4307], ["Si", 0.5, 0.3333, 0.4307], ["Si", 0.6667, 0.6667, 0.4307], ["Si", 0.8333, 0.0, 0.4307], ["Si", 0.6667, 0.1667, 0.4307], ["Si", 0.8333, 0.5, 0.4307], ["Si", 0.0, 0.8333, 0.4307], ["Si", 0.0, 0.3333, 0.4307], ["C", 1.0, 0.5, 0.4172], ["C", 0.1667, 0.8333, 0.4172], ["C", 0.0, 0.0, 0.4172], ["C", 0.1667, 0.3333, 0.4172], ["C", 0.3333, 0.6667, 0.4172], ["C", 0.3333, 0.1667, 0.4172], ["C", 0.5, 0.5, 0.4172], ["C", 0.6667, 0.8333, 0.4172], ["C", 0.5, 1.0, 0.4172], ["C", 0.6667, 0.3333, 0.4172], ["C", 0.8333, 0.6667, 0.4172], ["C", 0.8333, 0.1667, 0.4172], ["Si", 1.0, 0.5, 0.3761], ["Si", 0.1667, 0.8333, 0.3761], ["Si", 0.0, 0.0, 0.3761], ["Si", 0.1667, 0.3333, 0.3761], ["Si", 0.3333, 0.6667, 0.3761], ["Si", 0.3333, 0.1667, 0.3761], ["Si", 0.5, 0.5, 0.3761], ["Si", 0.6667, 0.8333, 0.3761], ["Si", 0.5, 1.0, 0.3761], ["Si", 0.6667, 0.3333, 0.3761], ["Si", 0.8333, 0.6667, 0.3761], ["Si", 0.8333, 0.1667, 0.3761], ["C", 0.1667, 0.6667, 0.3624], ["C", 0.3333, 0.0, 0.3624], ["C", 0.1667, 0.1667, 0.3624], ["C", 0.3333, 0.5, 0.3624], ["C", 0.5, 0.8333, 0.3624], ["C", 0.5, 0.3333, 0.3624], ["C", 0.6667, 0.6667, 0.3624], ["C", 0.8333, 0.0, 0.3624], ["C", 0.6667, 0.1667, 0.3624], ["C", 0.8333, 0.5, 0.3624], ["C", 0.0, 0.8333, 0.3624], ["C", 0.0, 0.3333, 0.3624], ["H", 0.1667, 0.6667, 0.3392], ["H", 0.3333, 0.0, 0.3392], ["H", 0.1667, 0.1667, 0.3392], ["H", 0.3333, 0.5, 0.3392], ["H", 0.5, 0.8333, 0.3392], ["H", 0.5, 0.3333, 0.3392], ["H", 0.6667, 0.6667, 0.3392], ["H", 0.8333, 0.0, 0.3392], ["H", 0.6667, 0.1667, 0.3392], ["H", 0.8333, 0.5, 0.3392], ["H", 0.0, 0.8333, 0.3392], ["H", 0.0, 0.3333, 0.3392], ["Si", 0.9998, 0.5002, 0.9986], ["Si", 0.1678, 0.8325, 0.9973], ["Si", 0.9973, 0.9985, 0.9992], ["Si", 0.1693, 0.3349, 0.0015], ["Si", 0.3327, 0.6624, 0.0002], ["Si", 0.3317, 0.1638, 0.9998], ["Si", 0.4998, 0.5008, 0.9992], ["Si", 0.6653, 0.8298, 0.0006], ["Si", 0.5004, 0.9984, 0.0011], ["Si", 0.6667, 0.3292, 0.002], ["Si", 0.8298, 0.6605, 0.9991], ["Si", 0.833, 0.1667, 0.9988], ["C", 0.1662, 0.6654, 0.0127], ["C", 0.3321, 0.9987, 0.0132], ["C", 0.1662, 0.1645, 0.0133], ["C", 0.3354, 0.4998, 0.0146], ["C", 0.4983, 0.8306, 0.0134], ["C", 0.499, 0.3321, 0.0126], ["C", 0.6663, 0.6636, 0.0137], ["C", 0.8323, 0.9993, 0.0136], ["C", 0.6669, 0.1647, 0.0145], ["C", 0.8334, 0.4972, 0.0135], ["C", 0.9987, 0.8306, 0.0116], ["C", 0.0005, 0.3343, 0.0127], ["Si", 0.1663, 0.6663, 0.054], ["Si", 0.3325, 0.9995, 0.0543], ["Si", 0.1665, 0.1657, 0.0545], ["Si", 0.3341, 0.5004, 0.0549], ["Si", 0.4995, 0.8327, 0.0545], ["Si", 0.4994, 0.3331, 0.0544], ["Si", 0.6667, 0.666, 0.0545], ["Si", 0.8332, 1.0, 0.0543], ["Si", 0.667, 0.1661, 0.0549], ["Si", 0.8338, 0.4996, 0.0546], ["Si", 0.9996, 0.8327, 0.0536], ["Si", 0.9998, 0.3338, 0.0542], ["C", 0.1667, 0.5, 0.0682], ["C", 0.3333, 0.8333, 0.0682], ["C", 0.1667, 1.0, 0.0682], ["C", 0.3333, 0.3333, 0.0682], ["C", 0.5, 0.6667, 0.0682], ["C", 0.5, 0.1667, 0.0682], ["C", 0.6667, 0.5, 0.0682], ["C", 0.8333, 0.8333, 0.0682], ["C", 0.6667, 1.0, 0.0682], ["C", 0.8333, 0.3333, 0.0682], ["C", 0.0, 0.6667, 0.0682], ["C", 0.0, 0.1667, 0.0682], ["Si", 0.1667, 0.5, 0.1093], ["Si", 0.3333, 0.8333, 0.1093], ["Si", 0.1667, 1.0, 0.1093], ["Si", 0.3333, 0.3333, 0.1093], ["Si", 0.5, 0.6667, 0.1093], ["Si", 0.5, 0.1667, 0.1093], ["Si", 0.6667, 0.5, 0.1093], ["Si", 0.8333, 0.8333, 0.1093], ["Si", 0.6667, 1.0, 0.1093], ["Si", 0.8333, 0.3333, 0.1093], ["Si", 0.0, 0.6667, 0.1093], ["Si", 0.0, 0.1667, 0.1093], ["C", 0.1667, 0.6667, 0.123], ["C", 0.3333, 0.0, 0.123], ["C", 0.1667, 0.1667, 0.123], ["C", 0.3333, 0.5, 0.123], ["C", 0.5, 0.8333, 0.123], ["C", 0.5, 0.3333, 0.123], ["C", 0.6667, 0.6667, 0.123], ["C", 0.8333, 0.0, 0.123], ["C", 0.6667, 0.1667, 0.123], ["C", 0.8333, 0.5, 0.123], ["C", 0.0, 0.8333, 0.123], ["C", 0.0, 0.3333, 0.123], ["Si", 0.1667, 0.6667, 0.1639], ["Si", 0.3333, 0.0, 0.1639], ["Si", 0.1667, 0.1667, 0.1639], ["Si", 0.3333, 0.5, 0.1639], ["Si", 0.5, 0.8333, 0.1639], ["Si", 0.5, 0.3333, 0.1639], ["Si", 0.6667, 0.6667, 0.1639], ["Si", 0.8333, 0.0, 0.1639], ["Si", 0.6667, 0.1667, 0.1639], ["Si", 0.8333, 0.5, 0.1639], ["Si", 0.0, 0.8333, 0.1639], ["Si", 0.0, 0.3333, 0.1639], ["C", 1.0, 0.5, 0.1774], ["C", 0.1667, 0.8333, 0.1774], ["C", 0.0, 0.0, 0.1774], ["C", 0.1667, 0.3333, 0.1774], ["C", 0.3333, 0.6667, 0.1774], ["C", 0.3333, 0.1667, 0.1774], ["C", 0.5, 0.5, 0.1774], ["C", 0.6667, 0.8333, 0.1774], ["C", 0.5, 1.0, 0.1774], ["C", 0.6667, 0.3333, 0.1774], ["C", 0.8333, 0.6667, 0.1774], ["C", 0.8333, 0.1667, 0.1774], ["Si", 1.0, 0.5, 0.2185], ["Si", 0.1667, 0.8333, 0.2185], ["Si", 0.0, 0.0, 0.2185], ["Si", 0.1667, 0.3333, 0.2185], ["Si", 0.3333, 0.6667, 0.2185], ["Si", 0.3333, 0.1667, 0.2185], ["Si", 0.5, 0.5, 0.2185], ["Si", 0.6667, 0.8333, 0.2185], ["Si", 0.5, 1.0, 0.2185], ["Si", 0.6667, 0.3333, 0.2185], ["Si", 0.8333, 0.6667, 0.2185], ["Si", 0.8333, 0.1667, 0.2185], ["C", 0.1667, 0.6667, 0.2322], ["C", 0.3333, 0.0, 0.2322], ["C", 0.1667, 0.1667, 0.2322], ["C", 0.3333, 0.5, 0.2322], ["C", 0.5, 0.8333, 0.2322], ["C", 0.5, 0.3333, 0.2322], ["C", 0.6667, 0.6667, 0.2322], ["C", 0.8333, 0.0, 0.2322], ["C", 0.6667, 0.1667, 0.2322], ["C", 0.8333, 0.5, 0.2322], ["C", 0.0, 0.8333, 0.2322], ["C", 0.0, 0.3333, 0.2322], ["H", 0.1667, 0.6667, 0.2554], ["H", 0.3333, 0.0, 0.2554], ["H", 0.1667, 0.1667, 0.2554], ["H", 0.3333, 0.5, 0.2554], ["H", 0.5, 0.8333, 0.2554], ["H", 0.5, 0.3333, 0.2554], ["H", 0.6667, 0.6667, 0.2554], ["H", 0.8333, 0.0, 0.2554], ["H", 0.6667, 0.1667, 0.2554], ["H", 0.8333, 0.5, 0.2554], ["H", 0.0, 0.8333, 0.2554], ["H", 0.0, 0.3333, 0.2554], ["O", 0.7895, 0.8789, 0.9137], ["Mg", 0.4961, 0.8473, 0.6505], ["Mg", 0.3302, 0.2914, 0.7654], ["Mg", 0.065, 0.3773, 0.8947], ["Mg", 0.6734, 0.666, 0.6588], ["O", 0.4981, 0.0011, 0.6288], ["O", 0.6768, 0.3377, 0.7298], ["O", 0.0605, 0.275, 0.7993], ["Mg", 0.5996, 0.258, 0.819], ["O", 0.4647, 0.2241, 0.7861], ["O", 0.1769, 0.3378, 0.6311], ["Hf", 0.5159, 0.347, 0.7062], ["O", 0.1956, 0.3074, 0.9129], ["O", 0.2334, 0.581, 0.9089], ["Mg", 0.0172, 0.8048, 0.7264], ["Hf", 0.221, 0.4765, 0.8221], ["Hf", 0.6251, 0.5059, 0.8844], ["O", 0.495, 0.6837, 0.6783], ["O", 0.8295, 0.167, 0.9639], ["Mg", 0.3081, 0.9977, 0.7015], ["O", 0.0625, 0.3558, 0.8515], ["O", 0.668, 0.8243, 0.9656], ["O", 0.774, 0.3664, 0.7942], ["O", 0.5872, 0.0983, 0.841], ["O", 0.0128, 0.7403, 0.8189], ["Hf", 0.8239, 0.003, 0.6594], ["O", 0.6514, 0.9845, 0.6826], ["O", 0.3244, 0.6439, 0.9644], ["O", 0.7082, 0.6846, 0.8556], ["O", 0.1287, 0.998, 0.6896], ["O", 0.8306, 0.8427, 0.678], ["Mg", 0.2025, 0.7633, 0.8171], ["O", 0.8383, 0.3461, 0.6823], ["Hf", 0.5081, 0.8293, 0.7116], ["O", 0.0521, 0.4624, 0.7344], ["O", 0.8084, 0.1131, 0.8703], ["O", 0.5071, 0.5782, 0.9068], ["O", 0.3548, 0.6453, 0.7374], ["Mg", 0.1595, 0.1704, 0.9449], ["Mg", 0.6826, 0.1767, 0.7051], ["Hf", 0.3288, 0.4901, 0.9359], ["O", 0.5051, 0.0112, 0.9657], ["Mg", 0.8005, 0.4749, 0.6562], ["Hf", 0.9198, 0.1546, 0.8302], ["Hf", 0.8134, 0.4681, 0.936], ["O", 0.1721, 0.2823, 0.7408], ["O", 0.6048, 0.3397, 0.9132], ["O", 0.4916, 0.1657, 0.6866], ["O", 0.866, 0.363, 0.9039], ["Mg", 0.9834, 0.3328, 0.6582], ["O", 0.8095, 0.6309, 0.9637], ["O", 0.5278, 0.0716, 0.9051], ["Mg", 0.2093, 0.4504, 0.7164], ["Mg", 0.3894, 0.6468, 0.8757], ["O", 0.6674, 0.8424, 0.6302], ["O", 0.1884, 0.3417, 0.9664], ["O", 0.5604, 0.7467, 0.7996], ["Hf", 0.1604, 0.6778, 0.6616], ["O", 0.3281, 0.1666, 0.6306], ["O", 0.1179, 0.5801, 0.793], ["O", 0.6381, 0.3627, 0.8564], ["O", 0.1752, 0.5046, 0.6769], ["Hf", 0.7605, 0.8962, 0.874], ["Mg", 0.5008, 0.1677, 0.6458], ["Hf", 0.3471, 0.4986, 0.6571], ["Mg", 0.1684, 0.6532, 0.7513], ["O", 0.5605, 0.8354, 0.8626], ["O", 0.1527, 0.8201, 0.6318], ["O", 0.3424, 0.1526, 0.7346], ["O", 0.5267, 0.0073, 0.7338], ["O", 0.4972, 0.5093, 0.9633], ["O", 0.3293, 0.3513, 0.6856], ["Mg", 0.5533, 0.5815, 0.8227], ["Mg", 0.0048, 0.302, 0.7601], ["O", 0.329, 0.6696, 0.6305], ["O", 0.6551, 0.4978, 0.6808], ["O", 0.8468, 0.1672, 0.6303], ["O", 0.6646, 0.3194, 0.9653], ["O", 0.5046, 0.5203, 0.6297], ["Mg", 0.8584, 0.7752, 0.8251], ["Mg", 0.8166, 0.9979, 0.9477], ["O", 0.748, 0.031, 0.8032], ["O", 0.8319, 0.6644, 0.6321], ["O", 0.3395, 0.828, 0.6835], ["O", 0.6388, 0.8067, 0.7397], ["Hf", 0.678, 0.2136, 0.8801], ["O", 0.1783, 0.8305, 0.9624], ["Mg", 0.89, 0.4739, 0.7169], ["O", 0.9934, 0.5114, 0.9618], ["Hf", 0.5025, 0.6273, 0.7627], ["O", 0.5104, 0.4589, 0.7443], ["O", 0.9968, 0.0128, 0.9637], ["O", 0.8775, 0.1302, 0.7361], ["Hf", 0.3962, 0.0328, 0.7608], ["O", 0.6653, 0.3321, 0.6289], ["Hf", 0.4987, 0.1544, 0.9414], ["Mg", 0.1852, 0.6757, 0.9434], ["O", 0.921, 0.973, 0.8414], ["O", 0.7202, 0.5958, 0.7962], ["O", 0.9642, 0.936, 0.7466], ["Hf", 0.0413, 0.1009, 0.7196], ["O", 0.9373, 0.6258, 0.7498], ["O", 0.3599, 0.4661, 0.7904], ["O", 0.2241, 0.8614, 0.7408], ["O", 0.7967, 0.6073, 0.9083], ["Hf", 0.9138, 0.5736, 0.791], ["Mg", 0.9937, 0.8366, 0.6584], ["Mg", 0.1747, 0.16, 0.6568], ["O", 0.0083, 0.679, 0.6861], ["Hf", 0.5343, 0.9016, 0.8227], ["O", 0.999, 0.0011, 0.6314], ["Mg", 0.6379, 0.398, 0.7671], ["Mg", 0.6865, 0.6892, 0.9398], ["O", 0.3099, 0.6923, 0.8376], ["Mg", 0.7941, 0.9644, 0.7623], ["O", 0.0025, 0.1672, 0.6789], ["O", 0.381, 0.9134, 0.7973], ["O", 0.3329, 0.1633, 0.9623], ["O", 0.3839, 0.4944, 0.8483], ["O", 0.0029, 0.5063, 0.632]]}, "definitions": "The barrier for holes is the channel's valence edge less the insulator's, and that for electrons is the insulator's conduction edge less the channel's. By our own rule, the glass's valence edge passes over one filled level for every 20 anions, which in oxides usually puts it 0.2 to 0.7 eV under the highest, and with nitrogen can put it further. Its conduction edge passes over up to as many empty levels that are spread over fewer than ten atoms.", "notes_on_the_results": {"known_limit": "Against 12 measured cases on GaN and SiC, ten of this method's conduction edges were within about 0.8 eV, as often high as low. MgO's was about 3 eV too low, and that of an oxide of Al and Ti 1.5 eV too high. So a change in the barrier for electrons between insulators was no better than predicting none. "}, "run_times": ["r²SCAN and HSE06 on the channel's crystal (8 atoms): 8 s on 16 vCPUs (Intel Xeon).", "melt, quench and vibrations of the glass with PET-MAD, 6 runs (113 atoms): 3,678 to 3,972 s each on 4 vCPUs (AMD EPYC).", "r²SCAN relaxation of the glass in the DFT code, 6 runs (113 atoms): 161 to 482 s each on 16 vCPUs (AMD EPYC, Intel Xeon).", "levels of the glass in the DFT code, once with HSE06 and twice with dielectric-dependent PBE0, 6 runs (113 atoms): 420 to 601 s each on 16 vCPUs (AMD EPYC).", "melt and quench of the insulator on the channel with PET-MAD, 10 runs (288 atoms): 984 to 3,039 s each on 16 vCPUs (AMD EPYC).", "r²SCAN relaxation of the stack in the DFT code, 10 runs (384 atoms): 205 to 358 s each on 16 vCPUs (AMD EPYC, Intel Xeon)."]}